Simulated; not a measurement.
{"material": "amorphous SiO₂/largely crystalline HfO₂ with an oxide layer of 75% Nd and 25% Sm", "family": "dipole layers between amorphous silica and largely crystalline hafnia", "design": {"dopant": "Sm", "codopant": "Nd", "share": 75}, "added_cations_1e14_per_cm2": {"Nd": 5.44, "Sm": 1.81}, "method": "Learned potentials made this structure. NEP89 quenched the two films, and PET-MAD relaxed them, and then, with every mass set to 25 u, melted the middle of the stack at 5000 K, held it at 3200 K for 4.5 ps, cooled it to 1400 K in 9 ps and then to 100 K, and relaxed it. r²SCAN in our DFT code at 500 eV (PAW, Γ point, dipole correction) then relaxed it for up to 12 steps, towards 0.12 eV/Å. Atoms tagged 0 stayed where the potentials put them, and those tagged 2 moved as one body. The undoped stacks' and crystalline oxides' values were calculated beforehand in our DFT code, with the same PAW files. A threshold shift is the vacuum step of a blank, which is the same stack with a layer of HfO₂, less this stack's. The learned potential is poor for open 4f shells, so it melted La in place of Nd, and only the DFT relaxation tells the two apart. There Nd is trivalent, with its 4f electrons held in the core, so their levels are left out of the gap. The learned potential is poor for open 4f shells, so it melted Y in place of Sm, and only the DFT relaxation tells the two apart. There Sm is trivalent, with its 4f electrons held in the core, so their levels are left out of the gap.", "check_against_measurements": "This method missed its check: for six elements, differences between mean shifts were 0.32 V off, where 0.25 was allowed and predicting no change gives 0.44. That supports a large change's direction, and not its size. The other quantities are unchecked. No measured shift was compared for Nd. No measured shift was compared for Sm.", "limits": "There is no silicon channel, gate metal or fixed charge, and the layer was put at the interface by hand. The potentials have no explicit long-range electrostatics. PET-MAD's energies favour large dipoles more than r²SCAN's do, so it probably exaggerates differences between layers. The slab's free faces can set its gap. The melt's height is fixed by an assumed volume for each oxide, which the added thickness mostly repeats.", "note": "This is one small glass. Its step scatters from glass to glass by 0.6 to 1.2 V, depending on the layer, so only the mean of many is a prediction. A state's shares are as our DFT code divides it among the atoms, and another division would give other shares.", "caution": "Some of these results are doubtful; see the notes after them.", "zero_of_the_shifts": "The blank only adds HfO₂ to HfO₂, which should shift nothing, yet its vacuum step lies 0.26 ± 0.05 V from that of the stack with no layer, for an unknown cause. So the zero of these shifts is unsure by about that much, and those from the blank were mostly more negative than the measured ones.", "threshold_shift_of_all_cells_V": {"mean": -0.48, "standard_error": 0.07, "cells": 128, "mean_from_the_stack_with_no_layer": -0.215}, "r2SCAN": {"vacuum_step_hafnia_less_silica_eV": -0.531, "slab_gap_eV": 4.327, "highest_filled_state_shares": {"O": 0.95, "Si": 0.0, "Hf": 0.03, "Sm": 0.0, "Nd": 0.02}, "lowest_empty_state_shares": {"O": 0.66, "Si": 0.14, "Hf": 0.04, "Sm": 0.03, "Nd": 0.13}, "threshold_shift_V": -1.062, "largest_force_left_eV_per_angstrom": 0.068, "dopants": {"Nd": {"effective_coordination_number": 5.07, "oxygen_bond_angstrom": 2.371, "share_of_its_oxygens_on_Si": 0.27, "share_of_its_oxygens_on_Hf": 0.64}, "Sm": {"effective_coordination_number": 4.83, "oxygen_bond_angstrom": 2.308, "share_of_its_oxygens_on_Si": 0.6, "share_of_its_oxygens_on_Hf": 0.4}}, "Si_O_Si_bridges": 45, "oxygens_on_one_Si": 7, "O_O_bonds": 0}, "structure_from_the_learned_potentials": {"cell_angstrom": [10.5, 10.5, 30.0], "elements": "O O O Si O O Si O O Si Si Si O O Si Si O Si O Si O Si Si Si O O Si O Si O O O Si Si O O Si O O Si O O Si O O O O O O O O O O Si O Si Si O O Si O O O O O O O O Si O O O O O O O Hf Hf Hf Hf Hf Hf O Hf O Hf O O O O Hf O Hf O O O Hf O O Hf O O O O O O Hf Hf O O O O Hf Hf O O O O O O O O O O Hf O O O O O Hf Hf Hf Hf O Hf O Hf O O O O O Hf Sm O O Nd O O Nd O O Nd O O Nd O O Nd O O Sm Nd", "tags": "10010000100000111011110111110010001010000100001011110011000110000111010121122221211111121222112222112211111121212121211121222121221122221212122111111111111111111111", "positions_angstrom": [[1.604, 10.154, 13.263], [1.394, 6.51, 7.756], [8.62, 4.161, 5.498], [0.602, 6.329, 11.305], [8.257, 10.079, 9.038], [5.277, 7.773, 5.97], [3.845, 8.242, 6.538], [9.301, 0.424, 6.937], [4.97, 8.386, 10.423], [4.896, 7.31, 9.249], [1.675, 0.043, 9.124], [8.517, 4.153, 8.626], [9.757, 8.275, 7.67], [2.667, 0.768, 8.087], [7.899, 10.344, 10.57], [7.098, 2.253, 11.762], [5.485, 2.26, 12.454], [6.628, 7.547, 6.824], [4.375, 5.981, 10.021], [2.63, 0.234, 12.191], [3.939, 2.222, 10.182], [7.797, 7.996, 12.469], [4.367, 3.67, 6.541], [5.362, 9.301, 11.656], [8.47, 9.069, 11.432], [9.945, 5.252, 11.858], [8.359, 5.106, 11.485], [0.922, 7.16, 12.626], [2.022, 5.938, 6.373], [6.277, 7.185, 8.391], [6.3, 10.437, 10.966], [3.202, 4.806, 6.407], [3.911, 0.792, 7.076], [8.727, 9.536, 7.588], [6.428, 2.537, 10.095], [3.847, 7.892, 8.142], [9.382, 8.43, 15.154], [3.892, 2.138, 6.118], [4.679, 3.568, 8.13], [0.535, 7.675, 8.476], [0.061, 2.708, 6.667], [7.702, 3.78, 12.107], [7.195, 4.681, 6.169], [7.486, 8.92, 6.756], [1.434, 8.998, 8.72], [0.747, 5.16, 5.656], [6.253, 7.436, 20.5], [3.81, 9.864, 6.295], [0.094, 7.11, 9.964], [8.412, 1.285, 11.105], [6.28, 8.536, 12.763], [2.915, 1.813, 12.497], [7.202, 4.192, 7.706], [10.064, 4.243, 6.318], [7.602, 6.47, 11.949], [3.472, 5.696, 11.358], [5.148, 2.332, 9.059], [7.341, 6.294, 6.107], [0.371, 0.977, 8.923], [4.076, 2.653, 11.723], [2.111, 0.058, 10.674], [2.702, 7.331, 5.784], [9.688, 4.899, 7.769], [8.979, 2.593, 8.743], [5.714, 4.137, 5.691], [1.936, 5.492, 10.883], [3.956, 4.25, 12.0], [8.24, 5.034, 9.906], [9.943, 1.676, 7.791], [3.673, 6.691, 12.608], [5.21, 1.019, 8.072], [4.034, 9.874, 12.383], [9.956, 0.928, 24.502], [6.503, 2.166, 19.896], [0.997, 0.502, 19.386], [1.207, 3.321, 22.486], [2.959, 4.738, 22.967], [1.207, 2.075, 24.074], [8.212, 7.32, 24.077], [3.672, 7.277, 17.424], [6.459, 4.739, 22.966], [6.653, 0.539, 18.72], [2.824, 2.042, 20.566], [7.894, 6.174, 17.338], [7.569, 1.544, 13.305], [1.182, 9.308, 20.375], [4.686, 0.002, 15.431], [8.218, 8.569, 22.494], [6.978, 1.604, 16.96], [1.208, 5.848, 22.686], [9.959, 9.984, 22.98], [1.21, 8.57, 22.493], [0.834, 2.441, 20.326], [6.772, 4.947, 16.106], [9.962, 8.616, 24.456], [2.958, 8.618, 24.45], [8.208, 2.073, 24.072], [2.956, 3.371, 24.442], [7.73, 4.3, 18.487], [3.76, 0.21, 17.103], [9.957, 3.369, 24.447], [4.707, 0.6, 22.683], [9.8, 9.512, 20.949], [9.95, 4.476, 20.807], [0.433, 7.908, 15.293], [6.36, 4.59, 20.885], [4.784, 8.891, 20.363], [5.079, 5.865, 19.869], [4.71, 5.852, 22.679], [3.492, 4.736, 20.759], [6.456, 3.369, 24.438], [9.373, 1.968, 20.095], [2.956, 9.986, 22.976], [6.195, 3.459, 17.383], [2.963, 6.175, 24.495], [3.072, 9.801, 20.904], [8.21, 0.596, 22.688], [8.611, 6.931, 19.151], [4.912, 3.158, 15.717], [2.039, 1.141, 16.698], [2.958, 0.93, 24.498], [2.674, 9.033, 17.248], [1.206, 0.598, 22.689], [4.705, 3.326, 22.483], [6.458, 9.987, 22.975], [3.675, 7.38, 19.63], [6.46, 6.176, 24.494], [5.116, 9.686, 18.481], [8.214, 3.321, 22.485], [8.21, 5.849, 22.683], [8.101, 8.524, 20.256], [4.475, 2.944, 20.35], [4.706, 2.076, 24.068], [4.711, 7.322, 24.073], [9.959, 6.174, 24.499], [9.96, 4.736, 22.971], [3.816, 7.19, 15.408], [1.21, 7.321, 24.078], [0.739, 8.194, 18.887], [6.461, 8.618, 24.447], [1.097, 3.52, 18.749], [4.709, 8.574, 22.491], [6.456, 0.929, 24.496], [8.174, 3.481, 20.326], [2.315, 8.108, 13.971], [2.431, 5.812, 17.621], [9.741, 5.484, 16.897], [2.702, 3.431, 17.08], [6.519, 9.981, 20.762], [4.556, 1.756, 18.194], [0.41, 5.824, 18.941], [9.467, 10.063, 15.248], [2.448, 4.644, 15.028], [9.894, 1.181, 13.544], [8.758, 7.925, 13.73], [8.182, 9.797, 18.693], [0.237, 5.143, 14.781], [5.564, 6.576, 17.938], [8.394, 7.804, 16.263], [4.613, 5.257, 14.494], [4.753, 4.173, 18.64], [10.309, 3.007, 14.48], [6.018, 1.478, 14.818], [0.381, 10.072, 17.329]]}, "structure_after_r2SCAN": {"cell_angstrom": [10.5, 10.5, 30.0], "elements": "O O O Si O O Si O O Si Si Si O O Si Si O Si O Si O Si Si Si O O Si O Si O O O Si Si O O Si O O Si O O Si O O O O O O O O O O Si O Si Si O O Si O O O O O O O O Si O O O O O O O Hf Hf Hf Hf Hf Hf O Hf O Hf O O O O Hf O Hf O O O Hf O O Hf O O O O O O Hf Hf O O O O Hf Hf O O O O O O O O O O Hf O O O O O Hf Hf Hf Hf O Hf O Hf O O O O O Hf Sm O O Nd O O Nd O O Nd O O Nd O O Nd O O Sm Nd", "tags": "10010000100000111011110111110010001010000100001011110011000110000111010121122221211111121222112222112211111121212121211121222121221122221212122111111111111111111111", "positions_angstrom": [[1.475, 10.317, 13.2], [1.394, 6.51, 7.756], [8.62, 4.161, 5.498], [0.563, 6.385, 11.325], [8.257, 10.079, 9.038], [5.277, 7.773, 5.97], [3.845, 8.242, 6.538], [9.301, 0.424, 6.937], [4.951, 8.412, 10.397], [4.896, 7.31, 9.249], [1.675, 0.043, 9.124], [8.517, 4.153, 8.626], [9.757, 8.275, 7.67], [2.667, 0.768, 8.087], [7.865, 10.335, 10.561], [7.083, 2.246, 11.7], [5.465, 2.346, 12.366], [6.628, 7.547, 6.824], [4.352, 5.985, 9.993], [2.582, 0.325, 12.176], [3.927, 2.262, 10.155], [7.689, 7.967, 12.413], [4.367, 3.67, 6.541], [5.302, 9.339, 11.635], [8.386, 9.019, 11.379], [9.879, 5.323, 11.863], [8.307, 5.12, 11.459], [0.854, 7.173, 12.679], [2.022, 5.938, 6.373], [6.277, 7.185, 8.391], [6.263, 10.468, 10.945], [3.202, 4.806, 6.407], [3.911, 0.792, 7.076], [8.727, 9.536, 7.588], [6.45, 2.524, 10.043], [3.847, 7.892, 8.142], [9.133, 8.519, 15.063], [3.892, 2.138, 6.118], [4.679, 3.568, 8.13], [0.535, 7.675, 8.476], [0.061, 2.708, 6.667], [7.704, 3.764, 12.043], [7.195, 4.681, 6.169], [7.486, 8.92, 6.756], [1.434, 8.998, 8.72], [0.747, 5.16, 5.656], [5.963, 7.596, 20.296], [3.81, 9.864, 6.295], [0.072, 7.148, 9.966], [8.43, 1.268, 11.055], [6.208, 8.571, 12.749], [2.897, 1.895, 12.472], [7.202, 4.192, 7.706], [10.064, 4.243, 6.318], [7.465, 6.445, 11.89], [3.431, 5.762, 11.334], [5.148, 2.332, 9.059], [7.341, 6.294, 6.107], [0.371, 0.977, 8.923], [4.045, 2.726, 11.686], [2.112, 0.1, 10.655], [2.702, 7.331, 5.784], [9.688, 4.899, 7.769], [8.979, 2.593, 8.743], [5.714, 4.137, 5.691], [1.89, 5.554, 10.873], [3.908, 4.313, 11.974], [8.244, 5.066, 9.876], [9.943, 1.676, 7.791], [3.646, 6.782, 12.544], [5.21, 1.019, 8.072], [3.979, 9.946, 12.342], [9.653, 1.078, 24.234], [6.192, 2.353, 19.591], [0.69, 0.62, 19.111], [0.904, 3.471, 22.218], [2.656, 4.889, 22.7], [0.904, 2.226, 23.806], [7.909, 7.471, 23.81], [3.398, 7.382, 17.273], [6.156, 4.89, 22.699], [6.354, 0.637, 18.531], [2.512, 2.17, 20.311], [7.54, 6.314, 17.116], [7.501, 1.496, 13.188], [0.873, 9.441, 20.114], [4.31, 0.033, 15.173], [7.915, 8.72, 22.227], [6.715, 1.702, 16.798], [0.905, 5.999, 22.419], [9.656, 10.135, 22.712], [0.907, 8.72, 22.226], [0.536, 2.586, 20.031], [6.395, 5.079, 15.895], [9.66, 8.767, 24.189], [2.655, 8.769, 24.182], [7.905, 2.224, 23.804], [2.653, 3.521, 24.175], [7.45, 4.438, 18.227], [3.446, 0.338, 16.853], [9.654, 3.52, 24.18], [4.404, 0.75, 22.416], [9.495, 9.637, 20.677], [9.658, 4.648, 20.502], [0.182, 8.066, 15.321], [6.081, 4.728, 20.629], [4.475, 9.037, 20.132], [4.806, 6.005, 19.679], [4.407, 6.003, 22.411], [3.189, 4.871, 20.517], [6.153, 3.52, 24.17], [9.068, 2.101, 19.852], [2.653, 10.137, 22.709], [5.884, 3.546, 17.205], [2.66, 6.326, 24.228], [2.764, 9.942, 20.638], [7.907, 0.747, 22.42], [8.338, 7.046, 18.91], [4.644, 3.207, 15.522], [1.74, 1.272, 16.465], [2.655, 1.08, 24.231], [2.39, 9.108, 16.81], [0.903, 0.748, 22.421], [4.402, 3.477, 22.216], [6.154, 10.138, 22.708], [3.389, 7.509, 19.425], [6.157, 6.327, 24.227], [4.771, 9.83, 18.242], [7.911, 3.471, 22.218], [7.908, 6.0, 22.416], [7.811, 8.636, 20.007], [4.152, 3.085, 20.096], [4.403, 2.226, 23.8], [4.408, 7.473, 23.806], [9.656, 6.325, 24.232], [9.656, 4.886, 22.704], [3.811, 7.229, 15.334], [0.907, 7.472, 23.811], [0.516, 8.297, 18.63], [6.158, 8.769, 24.18], [0.8, 3.658, 18.456], [4.406, 8.725, 22.224], [6.152, 1.08, 24.229], [7.898, 3.633, 20.067], [2.241, 8.27, 14.09], [2.12, 5.95, 17.386], [9.402, 5.652, 16.597], [2.456, 3.557, 16.86], [6.206, 10.148, 20.501], [4.23, 1.915, 17.925], [0.05, 5.936, 18.578], [9.23, 10.16, 15.066], [2.241, 4.783, 14.866], [9.789, 1.253, 13.442], [8.672, 7.838, 13.651], [7.86, 9.892, 18.445], [0.058, 5.28, 14.567], [5.334, 6.722, 17.794], [8.025, 8.004, 16.107], [4.43, 5.297, 14.38], [4.419, 4.331, 18.389], [10.123, 3.154, 14.283], [5.846, 1.467, 14.677], [0.185, 10.12, 17.062]]}, "notes_on_the_results": {"known_limit": "Where our DFT code holds a lanthanide's 4f shell in the core, it uses pslibrary's PAW files with an added f projector. That projector was set by agreement with VASP, so a repeat in VASP isn't wholly independent. "}, "run_times": ["melt and quench of 2 cells with the learned potential PET-MAD, 64 runs (164 atoms): 2,916 to 4,838 s each on 4 vCPUs (AMD EPYC, Intel Xeon).", "r²SCAN relaxation in our DFT code, 128 runs (164 atoms): 154 to 1,115 s each on 16 vCPUs (AMD EPYC, Intel Xeon).", "HSE06 single point in our DFT code, 4 runs (164 atoms): 474 to 1,267 s each on 16 vCPUs (AMD EPYC, Intel Xeon)."]}